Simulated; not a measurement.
{"series": "A molecule breaks one of its bonds on a bare surface (the surface: bare Ge(100), with buckled dimers (p(2×2)))", "what_changes": "the etchant", "about": "These values are gathered from the members' own records, and the series may have further members that aren't given here. A pair of members is compared in the methods that have both. The methods disagree on it if two put it in opposite orders, each by more than any stated margin, and it's otherwise too close to tell if one is within that margin. Signs are counted likewise. A percentage is null where the mean size is within the margin. Agreement between methods doesn't show that they're right.", "quantities": [{"quantity": "the barrier from the lowest earlier minimum on the surface to the saddle, in eV"}, {"quantity": "the largest rise on the whole way from the reactants to the products, any desorption included, in eV"}, {"quantity": "the saddle's energy from the gas, in eV"}, {"quantity": "the reaction energy, in eV", "methods_and_checks": ["Plane-wave PAW DFT on slabs in VASP 6.6.1, with no zero-point terms. A learned potential proposed the structures, r²SCAN+rVV10 converged them, and any other method is a single point on those. This sort of step hasn't been checked against measurements. Where 17 saddles from the same search were set against experiments, mostly for small molecules on silicon and metals, r²SCAN+rVV10's energy from the gas was off by 0.38 eV on average (70% of their mean size), and too low in 16. These checks, and any counts of repeated searches, are from calculations in our DFT code, another code. The quickest 26 of 28 steps that were searched afresh in both codes had the same sort of outcome, though in one a search found only a part of the path. Their r²SCAN+rVV10 barriers and other energies differed by a mean 0.018 eV (under 2%), and by at most 0.05 eV but for two reaction energies (0.13 and 0.28 eV), whose searches probably found different products. The other 2 weren't compared. RPBE has no dispersion term, so can put a state that dispersion binds, as it does a large adsorbed molecule, far too high. The methods' agreement is therefore also counted without it. A member's note names its product. In a plain one just one of the gas's bonds has parted, no halogen has taken the site of one of the surface's anions, and no two of those have bonded. A product that has reacted further can lie far lower, and so doesn't compare with plain ones."], "members": [{"member": "Br₂", "note": "Its own record lists a doubt. Its path ends as 2 Br (each on 1 Ge). It's to the lowest product found, which is at another bond or site than the path. The path's own is -3.85 eV in r²SCAN+rVV10. The lowest product found is another form of 2 Br (each on 1 Ge).", "r²SCAN+rVV10": -4.06, "HSE06-D3(BJ)": -4.1, "rev-vdW-DF2": -3.61, "RPBE": -3.1}, {"member": "CF₃I", "note": "Its own record lists a doubt. Its path ends as CF₃ (on 1 Ge) + I (on 1 Ge).", "r²SCAN+rVV10": -2.76, "HSE06-D3(BJ)": -2.84, "rev-vdW-DF2": -2.43, "RPBE": -1.84}, {"member": "CH₂F₂", "note": "Its own record lists a doubt. Its path ends as CH₂F (on 1 Ge) + F (on 1 Ge). It's to the lowest product found, which is at another bond or site than the path. The path's own is -1.67 eV in r²SCAN+rVV10. The lowest product found with no other bond of the gas parted is another form of CH₂F (on 1 Ge) + F (on 1 Ge).", "r²SCAN+rVV10": -1.92, "HSE06-D3(BJ)": -1.79, "rev-vdW-DF2": -1.59, "RPBE": -1.22}, {"member": "COF₂", "note": "Its own record lists a doubt. Its path starts from an adduct with the surface, whose forming wasn't followed. Its path ends as COF (on 1 Ge) + F (on 1 Ge).", "r²SCAN+rVV10": -1.95, "HSE06-D3(BJ)": -1.81, "rev-vdW-DF2": -1.7, "RPBE": -1.38}, {"member": "ClF₃", "note": "Its own record lists a doubt. Its path ends as ClF₂ (on 1 Ge) + F (on 1 Ge). It's to the lowest product found, which is at another bond or site than the path. The path's own is -5.45 eV in r²SCAN+rVV10. The lowest product found with no other bond of the gas parted is another form of ClF₂ (on 1 Ge) + F (on 1 Ge).", "r²SCAN+rVV10": -5.51, "HSE06-D3(BJ)": -5.4, "rev-vdW-DF2": -5.14, "RPBE": -4.53}, {"member": "F₂", "note": "Its own record lists a doubt. Its path ends as 2 F (each on 1 Ge).", "r²SCAN+rVV10": -7.59, "HSE06-D3(BJ)": -7.34, "rev-vdW-DF2": -7.01, "RPBE": -6.69}, {"member": "PF₃", "note": "Its own record lists a doubt. Its path ends as F (on 1 Ge) + PF₂ (on 1 Ge). It's to the lowest product found, which is at another bond or site than the path. The path's own is -0.59 eV in r²SCAN+rVV10. The lowest product found with no other bond of the gas parted is another form of F (on 1 Ge) + PF₂ (on 1 Ge).", "r²SCAN+rVV10": -0.89, "HSE06-D3(BJ)": -0.89, "rev-vdW-DF2": -0.69, "RPBE": -0.31}, {"member": "SF₄", "note": "Its own record lists a doubt. Its path ends as F (on 1 Ge) + SF₃ (on 1 Ge).", "r²SCAN+rVV10": -2.69, "HSE06-D3(BJ)": -2.63, "rev-vdW-DF2": -2.5, "RPBE": -1.98}, {"member": "XeF₂", "note": "Its own record lists a doubt. Its path ends as 2 F (each on 1 Ge) + Xe (near the surface, with no covalent bond to it). That has reacted further, for -6.14 eV in r²SCAN+rVV10, and the value is to the lowest product found that hasn't. The lowest product found with no other bond of the gas parted is F (on 1 Ge) + XeF (on 1 Ge).", "r²SCAN+rVV10": -3.22, "HSE06-D3(BJ)": -3.25, "rev-vdW-DF2": -2.91, "RPBE": -2.48}], "agreement": {"margin": 0.03, "all methods but RPBE": {"on_each_member's_sign": {"agree": 9, "disagree": 0}, "on_each_pair's_order": {"agree": 34, "disagree": 1, "too_close_to_tell": 1}}, "all methods": {"on_each_member's_sign": {"agree": 9, "disagree": 0}, "on_each_pair's_order": {"agree": 34, "disagree": 1, "too_close_to_tell": 1}}, "HSE06-D3(BJ) against r²SCAN+rVV10": {"on_each_member's_sign": {"agree": 9, "disagree": 0}, "on_each_pair's_order": {"agree": 35, "disagree": 0, "too_close_to_tell": 1}, "mean_difference": 0.06, "mean_absolute_difference_as_percent_of_the_mean_size": 2.7, "mean_absolute_difference_in_changes_between_members_as_percent_of_their_mean_size": 5.4}, "rev-vdW-DF2 against r²SCAN+rVV10": {"on_each_member's_sign": {"agree": 9, "disagree": 0}, "on_each_pair's_order": {"agree": 34, "disagree": 1, "too_close_to_tell": 1}, "mean_difference": 0.334, "mean_absolute_difference_as_percent_of_the_mean_size": 9.8, "mean_absolute_difference_in_changes_between_members_as_percent_of_their_mean_size": 6.1}, "RPBE against r²SCAN+rVV10": {"on_each_member's_sign": {"agree": 9, "disagree": 0}, "on_each_pair's_order": {"agree": 34, "disagree": 1, "too_close_to_tell": 1}, "mean_difference": 0.784, "mean_absolute_difference_as_percent_of_the_mean_size": 23.1, "mean_absolute_difference_in_changes_between_members_as_percent_of_their_mean_size": 8.1}}}, {"quantity": "the adsorption energy, in eV", "methods_and_checks": ["Plane-wave PAW DFT on slabs in VASP 6.6.1, with no zero-point terms. A learned potential proposed the structures, r²SCAN+rVV10 converged them, and any other method is a single point on those. This sort of step hasn't been checked against measurements. Where 17 saddles from the same search were set against experiments, mostly for small molecules on silicon and metals, r²SCAN+rVV10's energy from the gas was off by 0.38 eV on average (70% of their mean size), and too low in 16. These checks, and any counts of repeated searches, are from calculations in our DFT code, another code. The quickest 26 of 28 steps that were searched afresh in both codes had the same sort of outcome, though in one a search found only a part of the path. Their r²SCAN+rVV10 barriers and other energies differed by a mean 0.018 eV (under 2%), and by at most 0.05 eV but for two reaction energies (0.13 and 0.28 eV), whose searches probably found different products. The other 2 weren't compared. RPBE has no dispersion term, so can put a state that dispersion binds, as it does a large adsorbed molecule, far too high. The methods' agreement is therefore also counted without it."], "members": [{"member": "CF₃I", "note": "Its own record lists a doubt.", "r²SCAN+rVV10": -0.6, "HSE06-D3(BJ)": -0.64, "rev-vdW-DF2": -0.57, "RPBE": -0.02}, {"member": "CH₂F₂", "note": "Its own record lists a doubt.", "r²SCAN+rVV10": -0.33, "HSE06-D3(BJ)": -0.28, "rev-vdW-DF2": -0.26, "RPBE": 0.17}, {"member": "COF₂", "note": "Its lowest adsorbed state is an adduct, at -0.57 eV in r²SCAN+rVV10. Its path starts from an adduct with the surface, whose forming wasn't followed."}, {"member": "PF₃", "note": "Its own record lists a doubt.", "r²SCAN+rVV10": -0.78, "HSE06-D3(BJ)": -0.78, "rev-vdW-DF2": -0.52, "RPBE": -0.04}, {"member": "SF₄", "note": "Its own record lists a doubt.", "r²SCAN+rVV10": -0.55, "HSE06-D3(BJ)": -0.42, "rev-vdW-DF2": -0.53, "RPBE": 0.18}], "agreement": {"margin": 0.03, "all methods but RPBE": {"on_each_member's_sign": {"agree": 4, "disagree": 0}, "on_each_pair's_order": {"agree": 4, "disagree": 1, "too_close_to_tell": 1}}, "all methods": {"on_each_member's_sign": {"agree": 1, "disagree": 2, "too_close_to_tell": 1}, "on_each_pair's_order": {"agree": 3, "disagree": 1, "too_close_to_tell": 2}}, "HSE06-D3(BJ) against r²SCAN+rVV10": {"on_each_member's_sign": {"agree": 4, "disagree": 0}, "on_each_pair's_order": {"agree": 6, "disagree": 0}, "mean_difference": 0.035, "mean_absolute_difference_as_percent_of_the_mean_size": 9.7, "mean_absolute_difference_in_changes_between_members_as_percent_of_their_mean_size": 40.0}, "rev-vdW-DF2 against r²SCAN+rVV10": {"on_each_member's_sign": {"agree": 4, "disagree": 0}, "on_each_pair's_order": {"agree": 4, "disagree": 1, "too_close_to_tell": 1}, "mean_difference": 0.095, "mean_absolute_difference_as_percent_of_the_mean_size": 16.8, "mean_absolute_difference_in_changes_between_members_as_percent_of_their_mean_size": 54.3}, "RPBE against r²SCAN+rVV10": {"on_each_member's_sign": {"agree": 1, "disagree": 2, "too_close_to_tell": 1}, "on_each_pair's_order": {"agree": 4, "disagree": 0, "too_close_to_tell": 2}, "mean_difference": 0.637, "mean_absolute_difference_as_percent_of_the_mean_size": 112.8, "mean_absolute_difference_in_changes_between_members_as_percent_of_their_mean_size": 62.1}}}]}